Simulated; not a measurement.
{"fragment": "SiH3N(C(CH3)(NCH(CH3)2))(CH(CH3)2)", "formula": "SiC8H20N2", "face": "CoSi₂(111)", "about": "Part of a network of reactions for the thermal atomic layer deposition of CoSi2 on itself. The slab was cut from the crystal at rev-vdW-DF2's lattice (a = 5.349 Å), and is 10.7 Å thick, with its lowest 50% of atoms held and Si outermost. In rev-vdW-DF2 it had the lowest surface energy of 18 endings of 9 low-index faces that aren't polar, each in its smallest cell, at chemical potentials midway between those of the film's equilibria with its two neighbouring solids. In rev-vdW-DF2's tests of this slab with Cl, CO and an adatom, a finer k-mesh than the energies' moved an energy of adsorption by up to 0.02 eV (1.6%), a wider cell (where the site was the same) by 0.01 eV (1.2%), and more held layers by 0.09 eV (7.5%), where the percentages are of those energies' mean size.", "method": "Plane-wave PAW DFT. rev-vdW-DF2 made the structures and vibrations, from starts that learned potentials proposed, and r²SCAN+rVV10, optB88-vdW and RPBE are single points on those structures. optB88-vdW is close kin to rev-vdW-DF2, so their agreement shows little, and RPBE has no dispersion, so it binds large fragments too weakly. A star marks what is adsorbed. Each fragment is alone in its cell on a clean face, where a film that grows is crowded and rough. Energies are electronic, with no zero-point energy unless they say so. The slab is Co48Si96, with its lowest 72 atoms held, in a cell of 1.49 nm² by 30 Å, with a dipole correction. Its k-mesh is 2×2 shifted for structures and 3×3 shifted for energies, which are extrapolated from a Gaussian smearing of 0.2 eV. Each energy had a search for lower electronic states. rev-vdW-DF2's also tested for a magnet, and the other methods have spin only where it found one. Free molecules and solids were relaxed in rev-vdW-DF2 too, in cells and meshes of their own, and each method has one cutoff for them and the slab. Atoms count as bonded within 1.22 times the sum of their covalent radii plus 0.1 Å, and hollows of different stacking aren't told apart. Wavenumbers are with the slab held still, so by the reduced mass the stretch of a bond to one of its atoms is too low, by up to about half where that atom is much the lighter.", "search": "The learned potential PET-MAD relaxed 112 starts, which were made by bringing the free molecule down onto the face, so a form that lies behind a barrier isn't among them. It then tried 96 changes to the lowest. Another learned potential relaxed 144 more starts. DFT relaxed 5 of the proposed structures. Its state came from none of those searches' starts, but from a second search or a saddle's descent.", "known_errors": ["Against 9 binding energies of H, O and small molecules on Ru, Rh and Ir, derived from measurements, the mean absolute error was 0.33 eV (29% of the mean size) in rev-vdW-DF2, 0.49 (43%) in r²SCAN+rVV10, 0.33 (29%) in optB88-vdW and 0.29 (25%) in RPBE. In rev-vdW-DF2, all of them were too strong. RPBE's error is mostly that of NH₃ and two alkanes, which it binds too weakly or not at all. In rev-vdW-DF2, 7 differences between them of over 0.2 eV (0.61 on average) were 25% off, and 100% had the right sign. So rev-vdW-DF2 missed our pass mark (0.2 eV and 25%, with differences under 50% off and 85% right in sign). Trends between faces are barely tested. No measured case had a halogen, a precursor or a large ligand, or was on Mo or a compound.", "A random 75 early fragments were searched again, about three times as hard and from another seed. In rev-vdW-DF2 that found a state over 0.1 eV lower (3% of a mean formation energy) in 6 of them, by at most 0.8 eV. The larger ones among them had had about 50 to 65 starts on PET-MAD, where later ones have 112."], "adsorption_energy_eV": {"reaction": "SiH3N(C(CH3)(NCH(CH3)2))(CH(CH3)2)(g) → SiH3N(C(CH3)(NCH(CH3)2))(CH(CH3)2)*", "rev-vdW-DF2": -0.98, "r²SCAN+rVV10": -1.12, "optB88-vdW": -1.1, "RPBE": 0.9, "range": "2.02 eV, 197% of their mean size (0.14 eV without RPBE)", "signs": "differ, but only by RPBE's"}, "formation_energy_eV": {"reaction": "8 CH4(g) + 2 NH3(g) + SiH4(g) → SiH3N(C(CH3)(NCH(CH3)2))(CH(CH3)2)* + 11 H2(g)", "rev-vdW-DF2": 5.49, "r²SCAN+rVV10": 6.28, "optB88-vdW": 5.26, "RPBE": 9.21, "range": "3.95 eV, 60% of their mean size (1.02 eV without RPBE)", "signs": "agree"}, "desorption": {"about": "Whole, by detailed balance with an ideal gas, assuming that every collision sticks with no barrier, on 15 sites a nm². It may react sooner. The adsorbate's atoms vibrate harmonically on a rigid slab, with imaginary modes and those under 50 cm⁻¹ raised to that, which understates the entropy of what is loosely bound.", "°C": [200, 300, 400], "rev-vdW-DF2_zero_point_change_on_adsorbing_eV": 0.04, "free_energy_of_adsorption_at_10_Pa_eV": {"rev-vdW-DF2": [0.54, 0.84, 1.14], "r²SCAN+rVV10": [0.4, 0.7, 1.0], "optB88-vdW": [0.41, 0.72, 1.02]}, "log10_rate_constant_per_s": {"rev-vdW-DF2": [9.5, 11.1, 12.3], "r²SCAN+rVV10": [8.0, 9.9, 11.2], "optB88-vdW": [8.2, 10.1, 11.3], "range": [1.5, 1.2, 1.1]}, "unbound_at_this_structure_or_too_weakly_bound_for_a_rate_in": ["RPBE"]}, "in_rev-vdW-DF2": {"bonded": "N to 1 Si", "bonds_to_the_slab_Å": {"N6–Si(s)": [1.93]}, "own_bonds_Å": {"C1–C5": 1.5, "C5–N6": 1.36, "N6–C7": 1.5, "C7–C9": 1.53, "C7–C13": 1.53, "C5–N17": 1.34, "N17–Si18": 1.82, "Si18–H19": 1.5, "Si18–H20": 1.48, "Si18–H21": 1.48, "N17–C22": 1.5, "C22–C24": 1.53, "C22–C28": 1.53}, "bader_charge_e": -0.13, "bader_charges_e": {"C1": 0.01, "C5": 0.98, "N6": -1.34, "C7": 0.32, "C9": 0.02, "C13": 0.02, "N17": -1.4, "Si18": 2.71, "C22": 0.32, "C24": 0.01, "C28": 0.03}, "work_function_eV": {"clean": 5.15, "with_it": 3.82}, "largest_move_of_a_slab_atom_Å": 0.23, "wavenumbers_cm-1": "21 45 52 59 66 84 93 109 132 143 152 165 204 207 241 250 280 289 298 326 359 370 390 413 449 464 514 530 548 629 677 695 767 855 865 882 891 897 903 911 921 927 932 981 1006 1028 1093 1109 1113 1135 1151 1160 1277 1281 1301 1331 1343 1350 1356 1364 1370 1385 1396 1421 1425 1428 1430 1438 1440 1447 1451 1455 1467 2142 2187 2220 2917 2935 2943 2947 2950 2955 2956 2998 3007 3013 3017 3017 3020 3023 3030 3032 3073", "poses_and_their_eV_above_it_on_the_structures_mesh": [["N to 1 Si", 0.0], ["no bond to the slab", 0.31], ["no bond to the slab", 0.34], ["no bond to the slab", 0.37]], "structure_Å": "C1 0.00 0.00 3.32; H2 -0.25 -0.05 4.39; H3 0.96 -0.52 3.18; H4 -0.76 -0.55 2.75; C5 0.09 1.42 2.83; N6 -0.90 2.01 2.12; C7 -2.33 2.01 2.57; H8 -2.90 2.17 1.64; C9 -2.89 0.75 3.22; H10 -3.98 0.91 3.36; H11 -2.46 0.56 4.22; H12 -2.78 -0.15 2.59; C13 -2.56 3.23 3.46; H14 -2.22 4.15 2.96; H15 -2.04 3.12 4.42; H16 -3.64 3.33 3.66; N17 1.21 2.14 3.03; Si18 0.98 3.94 3.03; H19 0.24 4.20 4.30; H20 2.33 4.54 3.15; H21 0.24 4.50 1.88; C22 2.46 1.51 3.57; H23 2.50 0.50 3.14; C24 3.73 2.22 3.11; H25 4.58 1.55 3.28; H26 3.70 2.46 2.04; H27 3.92 3.15 3.67; C28 2.40 1.42 5.10; H29 1.53 0.85 5.45; H30 2.36 2.43 5.54; H31 3.31 0.93 5.47; Si(s) -0.71 2.32 0.23"}, "run_times": ["a search for a fragment's poses with the learned potential PET-MAD (175 atoms): 2,412 s on 16 vCPUs (Intel Xeon).", "relaxations with a learned potential, and not DFT (175 atoms): 40 s on one shared H100.", "rev-vdW-DF2 relaxation of a slab, 6 runs (144 to 175 atoms): 66 to 877 s each on 16 vCPUs (AMD EPYC, Intel Xeon).", "rev-vdW-DF2 single point on a slab, with a search for lower electronic states, 3 runs (144 to 175 atoms): 41 to 644 s each on 16 vCPUs (AMD EPYC).", "r²SCAN+rVV10 single point on a slab, with a search for lower electronic states, 2 runs (144 to 175 atoms): 256 to 1,212 s each on 16 vCPUs (AMD EPYC, Intel Xeon).", "optB88-vdW single point on a slab, with a search for lower electronic states, 2 runs (144 to 175 atoms): 76 to 103 s each on 16 vCPUs (AMD EPYC).", "RPBE single point on a slab, with a search for lower electronic states, 2 runs (144 to 175 atoms): 65 to 76 s each on 16 vCPUs (AMD EPYC).", "rev-vdW-DF2 force constants of an adsorbate by finite differences in the DFT code, 6 runs (175 atoms): 852 to 5,217 s each on 16 vCPUs (AMD EPYC, Intel Xeon)."]}